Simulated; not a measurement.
{"formula": "AcCl3", "space_group": "P6_3/m", "property": "point defect", "of": {"defect": "Fe on Ac's site"}, "method": {"name": "r²SCAN+rVV10 supercell at one k-point, searched from several starting structures in PBEsol, corrected for its size, and set against HSE06's band edges", "program": "VASP 6.6.1, with our DFT code for the band edges and the permittivity, and pydefect 0.10.1 for the correction", "known_error": "Twenty-nine levels of Ti to Cu, nearly all in tetrahedral semiconductors, were 0.2 eV from measured ones on average, but both in gaps of over 3.5 eV were 0.8 too high; formation energies were 0.5 eV off for Schottky and Frenkel pairs, nearly all in halides, and a like calculation of neutral oxygen vacancies was 0.8 eV off."}, "notes": ["Charges from +3 to −3 were calculated, in a supercell of 48 atoms whose images lie 11.9 Å apart. There, at one mean-value k-point, away from Γ, VASP relaxed 44 defect structures with PBEsol, and then, with r²SCAN+rVV10, the best at each charge that the defect held. A relaxation stops, often at its first step in the second functional, once it is predicted to gain under 4 meV more in the first or 8 meV in the second, and that gain is counted. One that runs out of steps may have up to 50 meV left. The size correction (after Kumagai and Oba) uses a static permittivity of 7.0 to 9.3 by axis.", "The remaining notes are on the crystal's structure and ground state.", "The gap of a halide in r²SCAN+rVV10 is typically 25 to 35% too narrow, by our tests."], "caution": "Some of these results are doubtful; see the notes after them.", "structure": {"cell": {"a": 7.615, "c": 4.553}, "sites": [["Ac", "2c", "1/3", "2/3", 0.25], ["Cl", "6h", 0.3861, 0.0867, 0.25]], "relaxed_in": "r²SCAN+rVV10", "starting_structure": "a measured one from the Crystallography Open Database"}, "values": {"stable_charges": null, "transition_levels": null, "formation_energy_with_fermi_level_at_valence_band_top_eV": null, "formation_energy_with_fermi_level_in_mid_gap_eV": null}, "ground_state": {"method": "r²SCAN+rVV10", "program": "our DFT code", "energy_above_hull_meV_per_atom": 0, "magnetic_order": "none"}, "notes_on_the_results": {"notes": ["The band edges are HSE06's, by our DFT code, 6.4 eV apart. Aligned by the mean electrostatic potential, HSE06's valence-band top lies 0.57 eV below r²SCAN+rVV10's, and its conduction-band bottom 0.22 eV above r²SCAN+rVV10's, whose gap is 5.58 eV with the supercell's settings. These values leave out spin–orbit coupling, which narrows the ground state's gap by 0.05 eV. Unless it is said below, a deep level stays put while those edges move, so its depth changes by that edge's shift.", "The defect's levels aren't settled, since at a charge of −1 a run didn't finish or didn't settle.", "The study goes on without counting those runs of the defect, so none of the numbers below is settled. As the Fermi level rises through the gap, the defect's charge goes from +3 to +2, then 0, then −1, then −2. (+3/+2) lies 0.40 eV above the valence-band top and 5.97 eV below the conduction-band bottom. (+2/0) lies 0.99 eV above the valence-band top and 5.38 eV below the conduction-band bottom. It takes more than one electron at once (negative U), and there the charge +1 lies 0.25 eV higher. (0/−1) lies 3.04 eV above the valence-band top and 3.33 eV below the conduction-band bottom. (−1/−2) lies 4.02 eV above the valence-band top and 2.36 eV below the conduction-band bottom.", "At a charge of −1, with two unpaired electrons and 95% of the atoms' spin on one Fe, it has 5 Cl at 2.28 to 2.67 Å, where Ac had 9 Cl at 3.02 to 3.04 Å (of which 5 Cl are now 4.14 to 5.06 Å away), and lies 2.0 Å off the site. At a charge of −2, with three unpaired electrons and 97% of the atoms' spin on one Fe, it has 5 Cl at 2.39 to 2.54 Å, where Ac had 9 Cl at 3.02 to 3.04 Å (of which 5 Cl are now 4.35 to 5.21 Å away), and lies 2.2 Å off the site. At a charge of 0, with five unpaired electrons and 84% of the atoms' spin on one Fe, it has 5 Cl at 2.28 to 2.36 Å, where Ac had 9 Cl at 3.02 to 3.04 Å (of which 5 Cl are now 4.29 to 5.28 Å away), and lies 2.2 Å off the site. At a charge of +2, with five unpaired electrons and 85% of the atoms' spin on one Fe, it has 6 Cl at 2.28 to 2.64 Å, where Ac had 9 Cl at 3.02 to 3.04 Å (of which 3 Cl are now 3.58 to 4.23 Å away), and lies 1.1 Å off the site, and one Cl atom has moved 1.9 Å towards the defect's site, and two Cl have formed a bond of 2.22 Å. At a charge of +3, with four unpaired electrons and 73% of the atoms' spin on one Fe, it has 6 Cl at 2.26 to 2.67 Å, where Ac had 9 Cl at 3.02 to 3.04 Å (of which 3 Cl are now 3.58 to 4.68 Å away), and lies 1.0 Å off the site, and one Cl atom has moved 2.1 Å towards the defect's site, and two Cl have formed a bond of 2.20 Å.", "Formation energy, not settled: 2.06 eV with the Fermi level in mid-gap (−0.17 eV at the valence-band top and −3.48 eV at the conduction-band bottom), under the conditions of growth that favour the defect most, with chemical potentials, counted from the elements at 0 K, of −1.04 eV for Fe and −8.25 eV for Ac, in equilibrium with Cl₂ gas at 1000 K and 1 bar and solid FeCl₂ from the Materials Project. Where the energy is below zero, the defect would form until it had moved the Fermi level.", "At a charge of −2 the defect can capture a hole from the valence-band top, which frees 4.02 eV. Its luminescence isn't settled, since its levels aren't, so these numbers are only for information. The atoms then move, by 3.7 amu^½ Å in mass-weighted distance, and give 0.82 eV to phonons, so the emission peaks at 3.19 eV. Of that relaxation, 0.27 eV is the correction for the cell's size, mostly for the ions' polarisation beyond it. The motion and its forces are only those within the cell. By the forces that set off that motion, the phonons' mean energy is 25 meV, and so the Huang–Rhys factor is 33. That makes the band 0.34 eV wide at half its height in the cold, and 0.50 eV at 300 K. The two states' parabolas cross 3.1 eV up, which is the classical barrier to capture without light. Any error in HSE06's gap passes into these energies.", "At a charge of −1 at least one starting structure didn't settle, or rearranged the whole cell, and is left out. Where Fe has a partly filled d or f shell, its levels are less sure, since r²SCAN misplaces such a shell.", "At a charge of −1, −2 and 0 it has moved so far that it is really an interstitial beside a vacancy. Only the nearest neighbours are listed, so longer bonds may be left out.", "The remaining notes are on the crystal's structure and ground state.", "Learned potentials relaxed some other structures of this formula and put them higher, and DFT didn't calculate them, so one may still be lower."]}, "run_times": {"this_property": ["Our DFT code, r²SCAN single point, 2 runs (8 atoms): 4 s (45 k-points) and 9 s (200 k-points) on 4 vCPUs (AMD EPYC).", "Our DFT code, r²SCAN single point with band energies, 3 runs (8 atoms): from 4 s (45 k-points, bands at 11 k-points) to 10 s (112 k-points, bands at 4 k-points) on 4 vCPUs (AMD EPYC), summing to 23 s.", "Our DFT code, HSE06 single point with band energies (8 atoms, 36 k-points, bands at 1 k-point): 40 s on 16 vCPUs (AMD EPYC).", "Our DFT code, r²SCAN DFPT Γ-point phonons, permittivity and Born charges with their ground state (8 atoms, 45 k-points, 96-point k-mesh for the field's response in a reduced basis, 640-point k-mesh for the sum of the electric susceptibility): 2.0 min on 16 vCPUs (AMD EPYC).", "pydefect, finite-size charge corrections, 46 runs: 2 to 3 s each on 4 vCPUs, summing to 95 s.", "Its runs, timed or not, include those on the perfect crystal, and any on an element, but not those behind its hull of competing phases."]}}